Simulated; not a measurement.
{"formula": "HfPd2Au2", "space_group": "C2/m", "property": "optical response and colour of a metal", "method": {"name": "r²SCAN", "program": "dft", "known_error": "In our tests on 21 metals, its reflectance near 633 nm missed the measured one by 4 percentage points in the median, but by 19 to 28 in copper, TiN and AuAl₂, and in an earlier test by 38 in VN."}, "notes": ["The spectrum is that of independent particles, without local fields or spin–orbit coupling. The free electrons' damping isn't calculated, but taken as 0.1 eV. The transitions between bands are smeared by 0.1 eV, and their lifetimes, which would smooth peaks and dips, are left out.", "A reflectance is a flat surface's at normal incidence, and the colour is that of its mirror reflection in daylight. They and ε are means over polarisations. The film is free-standing and has that mean ε, and the sunlight is AM1.5G. The sphere is far smaller than the wavelength, and a value for a range is a mean over photon energy.", "r²SCAN puts the filled d bands of Au too high, so any transitions from them begin too low, in a true metal by some tenths of an eV.", "The lowest plasmon is taken as the first energy at which ε₁ rises through zero with an ε₂ under 2, or under 5 if that zero is sharp. The strongest peak of energy loss can lie far higher. Over 8 eV ε₁ often grazes zero, so the plasmon can be many eV wide, and another zero could have counted. Its energy hasn't been tested against measurement."], "values": {"unscreened_plasma_energy_of_free_electrons_eV": 4.16, "least_unscreened_plasma_energy_over_polarisations_eV": 3.6, "polarisation_of_plasmon_and_onset": "in the direction in which the crystal conducts best", "lowest_plasmon_eV": 11.36, "interband_onset_eV": null, "reflectance_percent": {"450 nm": 49, "550 nm": 52, "633 nm": 50, "650 nm": 49}, "permittivity_at_633_nm": {"ε1": 9.1, "ε2": 21}, "interband_ε2": {"0.5 eV": 53, "0.75 eV": 35, "1 eV": 21, "1.25 eV": 16, "1.5 eV": 15, "2 eV": 20, "3 eV": 15, "5 eV": 9.1}, "colour_CIELAB": {"L*": 77, "a*": -3, "b*": 2, "C*": 4}, "sunlight_absorbed_by_an_opaque_piece_percent": 47, "daylight_through_a_10_nm_film_percent": 20, "width_of_hyperbolic_range_eV": 0.0, "absorption_of_a_small_sphere_in_water_um2_per_um3": {"400 to 700 nm": 12, "700 to 1350 nm": 6.6}, "mean_interband_ε2_from_800_to_2500_nm": 26}, "structure": {"cell": {"a": 9.217, "b": 3.95, "c": 9.196, "beta": 90.39}, "sites": [["Hf", "4i", 0.2455, 0, 0.244], ["Pd", "4i", 0.3483, 0, 0.9475], ["Pd", "4i", 0.4491, 0, 0.6532], ["Au", "4i", 0.0517, 0, 0.8513], ["Au", "4i", 0.1495, 0, 0.5488]], "relaxed_in": "r²SCAN", "starting_structure": "a calculated one from the Alexandria database"}, "ground_state": {"method": "r²SCAN", "program": "dft", "energy_above_hull_meV_per_atom": 5, "magnetic_order": "none"}, "notes_on_the_results": {"notes": ["The free electrons' plasma energy is 4.16 eV (4.7 along b, 4.2 at 12° from a and 3.6 at 11° from c). The plasmon is given for light polarised in the direction in which the crystal conducts best. That polarisation's ε₁ first rises through zero at 1.35 eV, but with an ε₂ of 15 that is too damped to count as a plasmon. The lowest zero that is sharp, or has little loss, is the plasmon at 11.36 eV.", "Up to 8 eV, the mean ε₂ of the transitions between bands has a local peak of 23 at 2.3 eV. For light polarised in the direction in which the crystal conducts best, the ε₂ of the transitions between bands is already over 1 at 0.3 eV, the lowest energy that is looked at, so no onset is given. A clear window, in which it stays under 1 just above the plasmon, is looked for only where the plasmon lies under 5 eV.", "At 633 nm, depending on the polarisation, the reflectance runs from 48 to 51%, a contrast of 2 points by the unrounded values.", "Between 0.5 and 5 eV, a small sphere of it in water absorbs with its most prominent peak at 1.32 eV, where its cross-section for each volume is 7.9 μm² per μm³ and ε is −0.82 + 15i for the polarisation that absorbs most. By 5 eV that cross-section has risen further, to 58. The sphere's plasmon needs ε₁ near −3.5 and a small ε₂.", "From 1.19 eV to 1.34 eV, ε₁ is negative for one polarisation and positive for another, and that is the widest of several such stretches. But to count as hyperbolic it has to be larger in size than ε₂ in both, and no such range is 0.05 eV wide. Within that stretch it comes nearest at 1.27 eV, where ε is −2.5 + 15i along b and 2.9 + 16i at 20° from a."]}, "run_times": {"this_property": ["r²SCAN single point with independent-particle optics (10 atoms, 384 k-points, 192-point k-mesh for the optics, 183 bands, k·p interpolation between the k-points): 68 s on 16 vCPUs (AMD EPYC)."]}}